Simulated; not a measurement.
{"formula": "TiMn2Co", "space_group": "F-43m", "property": "magnetocrystalline anisotropy and orbital moments", "method": {"name": "r²SCAN with spin–orbit coupling, by second variation with a local stand-in for r²SCAN's exchange–correlation kernel in the spins' response", "program": "dft", "known_error": "We haven't tested its orbital moments against measurements."}, "notes": ["Orbital moments are means over a site's atoms, within atomic spheres, in second variation, and positive where parallel to the atom's spin.", "The finest k-mesh has 729 points, with 43 empty bands and a smearing of 0.1 eV.", "The remaining notes are on the crystal's structure and ground state.", "r²SCAN puts the magnetic metals Cr, Fe and Co too low in energy beside many of their compounds, so one that has been made can seem unstable, most of all where that element is among its competing phases.", "r²SCAN can give a metal moments that are too large, or that the real one lacks, and can choose the wrong order.", "r²SCAN's large moments on Mn made several metals' volumes over 5% too large in our tests."], "values": {"anisotropy_constant_MJ_per_m3": null, "spin_magnetisation_T": 0.22, "orbital_moments_μB": {"spins along a": {"Ti": -0.005, "Mn1": 0.007, "Mn2": 0.004, "Co": 0.041}}}, "structure": {"cell": {"a": 5.989}, "sites": [["Ti", "4a", 0, 0, 0], ["Mn", "4b", 0.5, 0.5, 0.5], ["Mn", "4c", 0.25, 0.25, 0.25], ["Co", "4d", 0.75, 0.75, 0.75]], "relaxed_in": "r²SCAN", "starting_structure": "a calculated one from the Open Quantum Materials Database"}, "ground_state": {"method": "r²SCAN", "program": "dft", "energy_above_hull_meV_per_atom": 105, "magnetic_order": "ferrimagnetic"}, "notes_on_the_results": {"notes": ["In the calculated order, spins are opposed in all of the Mn1–Mn2 pairs at 2.59 Å and in all of the Co–Mn2 pairs at 2.99 Å. An element's sites are numbered as they come in the structure. The real crystal's pattern can be another.", "Spin–orbit coupling is added to the collinear state by second variation. In r²SCAN the spin moments within atomic spheres are Ti −0.09, Mn1 3.46, Mn2 −3.53, Co 1.28 μB.", "The crystal and its order are cubic, so to second order in the coupling no direction is favoured. The fourth-order constant that is left isn't calculated. In a metal it is usually some hundredths of a MJ/m³, but can be much more where an atom has a large orbital moment."]}, "run_times": {"this_property": ["r²SCAN single point with force-theorem magnetic anisotropy (4 atoms, 9×9×9 k-mesh, spin-polarised): 47 s on 4 vCPUs (Intel Xeon)."]}}